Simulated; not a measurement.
{"formula": "Cu2BeSiSe4", "space_group": "I-42m", "property": "Seebeck coefficient against doping and temperature", "of": {"carriers": "electrons"}, "method": {"name": "Boltzmann equation at a constant relaxation time, on r²SCAN's bands with spin–orbit coupling", "program": "The DFT code and BoltzTraP2 26.3.1", "known_error": "In our tests on 18 doped crystals with gaps under 1 eV in r²SCAN, it missed 76 measured coefficients by 24 μV/K in the median, and nine in ten by under 100."}, "notes": ["BoltzTraP2 interpolated the bands from 180 k-points that symmetry leaves distinct, and misses further points near the edges by about 1 meV.", "Each mass is that of one parabolic band with as many electrons and the same conductivity or Seebeck coefficient. Those are of the electrons alone, and count the undoped crystal's own among them.", "The values without an axis are for grains of all orientations side by side.", "While one sign of carrier conducts, the coefficient depends on how the relaxation time changes with energy, and not on its length. The second set of values has scattering in proportion to the density of states, which in doped crystals missed measurements by more, nearly always falling short, and sometimes had the wrong sign.", "Doping only moves the Fermi level in the static crystal's bands, which is crude at 10²¹ per cm³. Phonon drag and polarons are left out, and whether the crystal can be so doped or so heated isn't calculated.", "The remaining notes are on the crystal's structure and ground state.", "Another structure of this formula, one from our own calculations in space group I-4, lies 34 meV per atom below the crystal.", "r²SCAN puts Cu's and Ag's filled d levels too high, so such a compound's gap is typically 0.6 to 1.1 eV too narrow, and can close."], "caution": "Some of these results are doubtful; see the notes after them.", "values": {"net_doping_per_cm3": [1e+18, 1e+19, 1e+20, 1e+21], "seebeck_coefficient_microvolt_per_K": {"300 K": [-450, -257, -98, -35], "600 K": [-550, -354, -174, -79], "900 K": [-558, -423, -238, -117]}, "seebeck_coefficient_with_scattering_by_density_of_states_microvolt_per_K": {"300 K": [-388, -199, -52, 9], "600 K": [-480, -284, -106, -2], "900 K": [-506, -340, -152, -24]}, "seebeck_coefficient_by_axis_microvolt_per_K": {"a": {"300 K": [-452, -259, -101, -37], "600 K": [-555, -359, -180, -84], "900 K": [-576, -431, -246, -123]}, "c": {"300 K": [-443, -249, -85, -10], "600 K": [-526, -329, -143, -31], "900 K": [-458, -378, -189, -53]}}, "conductivity_over_relaxation_time_1e18_per_ohm_m_s": {"300 K": [0.075, 0.75, 6.9, 41], "600 K": [0.067, 0.66, 6.2, 41], "900 K": [0.064, 0.57, 5.4, 39]}, "conductivity_over_relaxation_time_by_axis_1e18_per_ohm_m_s": {"a": {"300 K": [0.091, 0.9, 8.5, 56], "600 K": [0.082, 0.82, 7.7, 56], "900 K": [0.081, 0.73, 6.9, 54]}, "c": {"300 K": [0.045, 0.44, 3.8, 10], "600 K": [0.035, 0.35, 3.0, 10], "900 K": [0.031, 0.26, 2.3, 9.5]}}, "undoped_seebeck_coefficient_microvolt_per_K": {"600 K": -290, "900 K": -216}, "undoped_seebeck_coefficient_with_scattering_by_density_of_states_microvolt_per_K": {"600 K": -488, "900 K": -386}, "undoped_seebeck_coefficient_by_axis_microvolt_per_K": {"a": {"600 K": -399, "900 K": -294}, "c": {"600 K": 59, "900 K": 81}}, "undoped_conductivity_over_relaxation_time_1e18_per_ohm_m_s": {"600 K": 0.00058, "900 K": 0.026}, "undoped_conductivity_over_relaxation_time_by_axis_1e18_per_ohm_m_s": {"a": {"600 K": 0.00066, "900 K": 0.03}, "c": {"600 K": 0.00041, "900 K": 0.016}}, "undoped_carriers_of_each_sign_per_cm3": {"600 K": 5700000000000000.0, "900 K": 3e+17}, "fermi_level_above_the_conduction_band_bottom_eV": {"300 K": [-0.07, 0.0, 0.1, 0.35], "600 K": [-0.2, -0.08, 0.07, 0.33], "900 K": [-0.35, -0.18, 0.02, 0.3]}, "conductivity_mass_in_electron_masses": {"300 K": [0.37, 0.38, 0.41, 0.69], "600 K": [0.42, 0.43, 0.46, 0.69], "900 K": [0.49, 0.5, 0.52, 0.72]}, "seebeck_mass_in_electron_masses": {"300 K": [0.71, 0.72, 0.76, 1.2], "600 K": [0.78, 0.78, 0.82, 1.4], "900 K": [0.9, 0.9, 0.95, 1.5]}, "highest_power_factor_over_relaxation_time_1e10_W_per_m_K2_s": {"300 K": 6.9, "600 K": 26, "900 K": 54}, "doping_at_that_power_factor_per_cm3": {"300 K": 5e+19, "600 K": 1e+21, "900 K": 1e+21}, "seebeck_coefficient_at_that_power_factor_microvolt_per_K": {"300 K": -133, "600 K": -79, "900 K": -117}, "with_a_coefficient_of_at_least_100_microvolt_per_K": {"highest_power_factor_over_relaxation_time_1e10_W_per_m_K2_s": {"600 K": 20}, "doping_at_that_power_factor_per_cm3": {"600 K": 3e+20}, "seebeck_coefficient_at_that_power_factor_microvolt_per_K": {"600 K": -119}}, "gap_of_these_bands_eV": 0.95}, "structure": {"cell": {"a": 5.312, "c": 11.176}, "sites": [["Cu", "4d", 0, 0.5, 0.25], ["Be", "2a", 0, 0, 0], ["Si", "2b", 0, 0, 0.5], ["Se", "8i", 0.247, 0.247, 0.1187]], "relaxed_in": "r²SCAN", "starting_structure": "a calculated one, made by putting other elements into a structure from the Materials Project or the Crystallography Open Database and relaxing it with the learned potential PET-OMat"}, "ground_state": {"method": "r²SCAN", "program": "dft", "energy_above_hull_meV_per_atom": 37, "magnetic_order": "none"}, "notes_on_the_results": {"notes": ["The undoped crystal's own electrons and holes change the coefficient by 10 μV/K or more up to 10¹⁸ per cm³ at 900 K, and the second set's often at heavier doping and lower temperature too. Those values hang on the gap, and on giving electrons and holes the same relaxation time. r²SCAN usually makes a gap too narrow. HSE06 gives these bands a gap of 1.63 eV.", "The bands have a gap of 0.95 eV, against a gap of 1.00 eV without spin–orbit coupling.", "Within 0.3 eV of their bottom, the conduction bands have minima at the zone-boundary point k = (0.5, 0.5, 0) (2 valleys) and at Γ (one valley, 0.02 eV higher). Here k is in the reciprocal axes of the conventional cell. Valleys with a barrier of under 15 meV between them count as one.", "The undoped values hang on the gap, and the coefficient above all on the assumption that electrons and holes have the same relaxation time. At 600 K they hold only for a perfect crystal, since a real one's defects can outnumber so few carriers. At 300 K the gap is too wide for the sums to give them.", "The highest power factor is sought among the dopings of 10¹⁷ to 10²¹ per cm³ that give the coefficient the carriers' own sign, and leave the Fermi level within 0.5 eV of the gap. At 600 and 900 K it is still rising at one of those limits. At 600 K its coefficient is under 100 μV/K in size, so the carriers' own conduction of heat would leave a poor thermoelectric."]}, "run_times": {"this_property": ["r²SCAN+SOC single point with band energies, 3 runs (8 atoms, 75 k-points): from 13 s (bands at 30 k-points) to 26 s (bands at 112 k-points) on 16 vCPUs (AMD EPYC), summing to 58 s.", "r²SCAN+SOC single point with band energies (8 atoms, 75 k-points, bands at 3 k-points): 15 s on 4 vCPUs (AMD EPYC).", "BoltzTraP2, band interpolation and Boltzmann transport (8 atoms, 14 bands, 180 irreducible k-points): 16 s on 4 vCPUs (AMD EPYC).", "BoltzTraP2, band interpolation and search for valleys (8 atoms, 14 bands, 180 irreducible k-points): 11 s on 4 vCPUs (AMD EPYC).", "Together these used 18 vCPU-minutes."]}}